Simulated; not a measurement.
{"formula": "LaRhPdSnSb", "space_group": "P4/nmm", "property": "Bader charges", "method": {"name": "r²SCAN, with Bader's analysis of the density", "program": "our DFT code", "known_error": "In our tests on over 100 crystals, our DFT code's and VASP's mean charges of an element differed by 0.01 e in the median, and by about 0.3 e at most, in perchlorates, where our DFT code's match a calculation with all the electrons."}, "notes": ["A Bader charge is not an oxidation state: in a salt it's usually smaller, and in an alloy it also counts how the atoms share the space.", "Our own script averages the atoms' charges, and gives any maximum of the density on a bond between two like atoms of a non-metal or metalloid to those atoms.", "Electrons between the atoms, as in an electride, count as an atom's unless the density has a maximum there.", "The values leave out spin–orbit coupling.", "The remaining notes are on the crystal's structure and ground state.", "The magnetic orders were compared without spin–orbit coupling, which is strong on Rh, and can change which is lowest."], "caution": "The crystal's structure or ground state is in some doubt; see the notes after the results.", "structure": {"origin_choice": 2, "cell": {"a": 4.482, "c": 11.027}, "sites": [["La", "2c", 0.25, 0.25, 0.2382], ["Rh", "2a", 0.75, 0.25, 0], ["Pd", "2c", 0.25, 0.25, 0.6367], ["Sn", "2b", 0.75, 0.25, 0.5], ["Sb", "2c", 0.25, 0.25, 0.8734]], "relaxed_in": "r²SCAN", "starting_structure": "a calculated one from the Open Quantum Materials Database"}, "values": {"mean_charges_e": {"La": 1.59, "Rh": -0.67, "Pd": -1.01, "Sn": 0.17, "Sb": -0.08}, "mean_basin_volumes_Å3": {"La": 22.8, "Rh": 20.3, "Pd": 22.6, "Sn": 22.3, "Sb": 22.7}}, "ground_state": {"method": "r²SCAN", "program": "our DFT code", "energy_above_hull_meV_per_atom": 33, "magnetic_order": "ferromagnetic", "kind_of_order_is_decided_in_this_method": false}, "notes_on_the_results": {"notes": ["The remaining notes are on the crystal's structure and ground state.", "The magnetic order is undecided, since the lowest states are too close to rank with confidence. DFT often gives a metal weak moments that the real one lacks, so this one's may not be real."]}, "run_times": {"this_property": ["Our DFT code, r²SCAN single point with Bader charges (10 atoms, 512 k-points, spin-polarised): 32 s on 16 vCPUs (Intel Xeon)."]}}